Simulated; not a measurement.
{"formula": "Sr2Cu5Au12", "space_group": "R-3m", "property": "electric field gradients and quadrupole couplings", "method": {"name": "r²SCAN", "program": "dft", "known_error": "These runs use's own PAW data, which differ from the ground state's."}, "notes": ["The gradients are for atoms at rest. Vzz is the tensor's principal value of largest size. A coupling is the size of eQVzz/h, for the isotope's tabulated quadrupole moment Q (Stone, IAEA, INDC(NDS)-0833, 2021). A site's number counts its element's sites in the structure's order.", "Spin–orbit coupling is left out, which can move the gradients at and beside Au. In our tests it moved some heavy elements' by next to nothing, and Bi's in Bi₂Se₃ by over half.", "At Sr, Cu1 and Cu2, a coarser mesh of k-points may change the gradient by up to a quarter, or by 0.04 × 10²¹ V/m² where it is small."], "caution": "Some of these results are doubtful; see the notes after them.", "structure": {"cell": {"a": 9.339, "c": 13.755}, "sites": [["Sr", "6c", 0, 0, 0.3458], ["Cu", "6c", 0, 0, 0.0922], ["Cu", "9d", 0.5, 0, 0.5], ["Au", "18f", 0.3, 0, 0], ["Au", "18h", 0.1544, 0.8456, 0.1801]], "relaxed_in": "r²SCAN", "starting_structure": "a calculated one from the Alexandria database"}, "values": {"sites": {"Sr": {"Vzz_1e21_V_per_m2": 4.83, "asymmetry": 0.0, "isotope": "87Sr", "quadrupole_coupling_size_MHz": 35.6, "highest_NQR_line_MHz": 5.93}, "Cu1": {"Vzz_1e21_V_per_m2": 1.79, "asymmetry": 0.0, "isotope": "63Cu", "quadrupole_coupling_size_MHz": 9.52, "highest_NQR_line_MHz": 4.76}, "Cu2": {"Vzz_1e21_V_per_m2": -2.97, "asymmetry": 0.8, "isotope": "63Cu", "quadrupole_coupling_size_MHz": 15.8, "highest_NQR_line_MHz": 8.72}, "Au1": {"Vzz_1e21_V_per_m2": -16.3, "asymmetry": 0.15, "Vzz_axis": "along c", "isotope": "197Au", "quadrupole_coupling_size_MHz": 215, "highest_NQR_line_MHz": 108}, "Au2": {"Vzz_1e21_V_per_m2": 21.9, "asymmetry": 0.76, "Vzz_axis": "at 65° to its shortest bond (to Cu)", "isotope": "197Au", "quadrupole_coupling_size_MHz": 289, "highest_NQR_line_MHz": 158}}}, "ground_state": {"method": "r²SCAN", "program": "dft", "energy_above_hull_meV_per_atom": 36, "magnetic_order": "none"}, "notes_on_the_results": {"notes": ["By Löwdin's projections in the DFT code, Au1's d orbitals hold 9.75 electrons, and dxy + dx²−y² − (dxz + dyz)/2 − dz² is +0.02, with z along the axis of Vzz; Au2's d orbitals hold 9.74 electrons, and dxy + dx²−y² − (dxz + dyz)/2 − dz² is −0.02, with z along the axis of Vzz. These counts move charge from anions to cations, so they compare only between sites with like neighbours, and to about 0.03 electron. A positive imbalance makes Vzz more positive, but uneven p orbitals, which aren't counted, often outweigh it.", "The gradient at Au1 and Au2 is less sure than the known error says. Those of linear gold(I) were 11 to 38% too small, and those of square-planar gold(III) up to 1.9 mm/s off, most of all where the measured one is near zero.", "Where the asymmetry is near 1, Vzz's sign and axis say little."]}, "run_times": {"this_property": ["r²SCAN single point with electric field gradients (19 atoms, 9×9×9 k-mesh): 4.6 min on 4 vCPUs (Intel Xeon).", "r²SCAN single point with electric field gradients on a coarser k-mesh as a check (19 atoms, 7×7×7 k-mesh): 70 s on 4 vCPUs (Intel Xeon).", "r²SCAN single point (19 atoms, 7×7×7 k-mesh): 31 s on 16 vCPUs (Intel Xeon).", "Together these used 31 vCPU-minutes."]}}